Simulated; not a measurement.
{"formula": "BeCN2", "space_group": "I-4m2", "property": "point defect", "of": {"defect": "Li on Be's site"}, "method": {"name": "HSE06 supercell at one k-point, with the atoms held where r²SCAN left them after a search in PBEsol, and corrected for its size", "program": "VASP 6.6.1, with our DFT code for the band gap and the permittivities, and pydefect 0.10.1 for the correction", "known_error": "Only two deep acceptors' levels were checked, which were 0.06 and 0.13 eV deeper than measured; it binds localised holes less deeply than our study in r²SCAN, by up to 2 eV in the widest gaps."}, "notes": ["Charges from +1 to −1 were calculated, in a supercell of 80 atoms whose images lie 9.5 Å apart. There, at one mean-value k-point, away from Γ, VASP relaxed seven defect structures with PBEsol, and then, with r²SCAN, the best at each charge that the defect held. A relaxation stops, often at its first step in the second functional, once it is predicted to gain under 4 meV more in the first or 8 meV in the second, and that gain is counted. One that runs out of steps may have up to 50 meV left. The size correction (after Kumagai and Oba) uses a static permittivity of 4.4 to 10.4 by axis.", "Only the nearest neighbours are listed, so longer bonds may be left out.", "The remaining notes are on the crystal's structure and ground state.", "The gap in r²SCAN is typically 20 to 30% too narrow, by our tests."], "caution": "Some of these results are doubtful; see the notes after them.", "structure": {"cell": {"a": 2.97, "c": 8.571}, "sites": [["Be", "2a", 0, 0, 0], ["C", "2c", 0, 0.5, 0.25], ["N", "4f", 0, 0.5, 0.1076]], "relaxed_in": "r²SCAN", "starting_structure": "a calculated one from the Alexandria database"}, "values": {"host_band_gap_eV": 5.01, "stable_charges": [0, -1], "further_charges_may_be_stable": true, "transition_levels": [{"charges": "0/-1", "above_valence_band_eV": null, "below_conduction_band_eV": null}]}, "ground_state": {"method": "r²SCAN", "program": "our DFT code", "energy_above_hull_meV_per_atom": 57, "magnetic_order": "none"}, "notes_on_the_results": {"notes": ["VASP then ran HSE06 on two of the defect's structures and on the perfect cell, with the atoms held. Those are the states that were stable in r²SCAN or might become so, and the hybrid hasn't tested any other charge. The valence-band top is the perfect cell's highest level, moved by r²SCAN's step from its k-point to the true top, and the gap of 5.0 eV is HSE06's by our DFT code.", "As the Fermi level rises through the gap, the defect's charge goes from 0 to −1. (0/−1) isn't settled: at a charge of 0, the study in r²SCAN, with self-interaction taken out, traps its hole, and the hybrid binds it less than that study does, and by under 0.6 eV if at all, on a structure from that study. It isn't known whether the defect can turn positive.", "Counting from the valence-band top, the study from r²SCAN's energies, in the same gap, has (0/−1) at 0.99 eV. That study's energy at a charge of 0 isn't plain r²SCAN's, whose self-interaction tends to spread a carrier. The trapped hole's energy is taken from its orbital, as calculated in the same structure without that carrier.", "At a charge of −1, it has 4 N at 2.04 Å, where Be had 4 N at 1.75 Å.", "With self-interaction taken out, the study in r²SCAN traps a hole 0.99 eV from the valence-band top, at a charge of 0. Methods can differ by half an eV or more on such a carrier, even on one structure.", "These further numbers aren't settled. A state at a charge of 0 isn't counted, since a carrier is bound less than in r²SCAN with its self-interaction taken out. If it is counted, then by HSE06's own states, at 0 and −1, (0/−1) lies 0.54 eV above the valence-band top.", "No starting structure put a second hole into the first one's distortion, so a state with two may lie lower than any here, which would deepen its level or add one.", "HSE06 often makes so wide a gap too narrow, by a few tenths of an eV or, in the widest, by over 2 eV, so levels may lie further from one edge or both than is given, and one just inside the true gap may be missed.", "The remaining notes are on the crystal's structure and ground state.", "The crystal lies 57 meV per atom above another structure of this formula, one from our own calculations in space group Cmc2_1."]}, "run_times": {"this_property": ["Our DFT code, r²SCAN single point (4 atoms, 243 k-points): 4 s on 4 vCPUs (AMD EPYC).", "Our DFT code, HSE06 single point with band energies (4 atoms, 147 k-points, bands at 4 k-points): 41 s on 16 vCPUs (AMD EPYC).", "Our DFT code, r²SCAN single point with band energies (4 atoms, 512 k-points, bands at 4 k-points): 4 s on 4 vCPUs (AMD EPYC).", "Our DFT code, r²SCAN DFPT Γ-point phonons, permittivity and Born charges with their ground state (4 atoms, 243 k-points, further k-points of its own for the field's response): 11 s on 4 vCPUs (AMD EPYC).", "pydefect, finite-size charge corrections, 11 runs: 2 to 8 s each on 4 vCPUs, summing to 56 s.", "Its runs, timed or not, include those on the perfect crystal, and the semilocal search for the defect's structures."]}}